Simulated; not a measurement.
{"material": "amorphous In₇₆Ga₂₄ oxide", "family": "amorphous oxide semiconductors", "design": {"base": "In", "second": "Ga", "second_percent": 24, "third": null, "third_percent": 0, "fourth": null, "fourth_percent": 0}, "nominal_atomic_percent": {"Ga": 9.6, "In": 30.4, "O": 60.0}, "method": "One cell of this glass, which learned potentials quenched from the melt and DFT then relaxed. One cell's values scatter about the glass's. Springs kept the hot anions from pairing. So fast a quench leaves more disorder than a real glass has, and the composition may really crystallise or unmix. VASP then calculated the cells in r²SCAN+rVV10 at one k-point, without spin. A cell counts as relaxed if no force is over 0.15 eV/Å. A learned potential proposes how the ions follow a strain or a field, and directions in which it slides are pinned. That can leave one cell's modulus a fifth too high. The moduli are Voigt's averages, an upper bound. Neighbours are counted within 1.32 times the cation's usual distance to its three nearest anions, and their means are over the cations. The mean bond length averages each kind of bond's median. The formation energy is from the elements' crystals and molecules, whose runs had their own cutoff and k-meshes, with no correction. The electrons' responses are plain r²SCAN's. The spectrum is of independent electrons on a finer mesh, with the empty bands raised by HSE06's shift. Tauc's line is fitted where α is 30,000 to 200,000 per cm, and no gap is given where it ends well below the cells' lowest transitions. The index is at 633 nm, from ε∞ in a finite field, with that spectrum's dispersion.", "check_against_measurements": {"summary": "Against measurements on dense films and bulk glasses of oxides and oxynitrides, this method's mean error, and its root-mean-square error in a change, were: density 1% low and 5% (45 cases); Young's modulus 18% low and 21% (29 cases); index 1% high and 3% (34 cases); dielectric constant κ 3% low and 37% (76 cases); Tauc gap 13% low and 23% (31 cases, and 1 with no value). Over amorphous materials of all sorts, they were 1% high and 2% for 50 bond lengths, and 1% high and 13% for 53 coordination numbers. No formation energy or thermal conductivity was compared.", "properties": {"density": {"bar": "met", "least_change_taken_as_resolved": "12%"}, "Young's modulus": {"bar": "missed, with an error in a change of 21% (23% among films), against a bar of 11% and 64% for predicting no change", "least_change_taken_as_resolved": "26%"}, "refractive index": {"bar": "missed, with an error in a change of 4.1% among films, against a bar of 3.5% and 19% for predicting no change", "least_change_taken_as_resolved": "7%"}, "dielectric constant κ": {"bar": "missed, with an error in a change of 37% (45% among films), against a bar of 15% and 90% for predicting no change", "least_change_taken_as_resolved": "57%"}, "mean bond length": {"bar": "missed, with an error in a change of 2.7% among films, against a bar of 2% and 22% for predicting no change", "least_change_taken_as_resolved": "4%"}, "mean coordination number": {"bar": "missed, with an error in a change of 13% (15% among films), against a bar of 10% and 69% for predicting no change", "least_change_taken_as_resolved": "17%"}}}, "atoms_in_the_cell": {"Ga": 10, "In": 30, "O": 60}, "density_g_per_cm3": 6.494, "youngs_modulus_gpa": 116.153, "mean_coordination": 5.425, "mean_bond_length_angstrom": 2.102, "formation_energy_ev_per_atom": -1.836, "bulk_modulus_gpa": 123.197, "shear_modulus_gpa": 43.248, "failures": [], "structure_from_the_learned_potential": {"cubic_cell_side_angstrom": 10.938, "positions_angstrom": {"Ga": [[7.142, 7.086, 4.896], [8.975, 0.988, 5.374], [8.8, 8.608, 0.175], [3.486, 1.214, 5.697], [8.948, 5.451, 10.292], [0.682, 9.775, 9.837], [1.246, 6.427, 7.51], [5.028, 4.368, 4.316], [10.126, 2.403, 3.097], [8.873, 3.328, 8.279]], "In": [[3.895, 7.303, 2.831], [3.439, 7.011, 9.514], [6.743, 10.705, 0.994], [3.508, 9.956, 7.657], [0.458, 9.667, 6.54], [6.215, 1.927, 7.297], [4.311, 1.458, 2.685], [0.901, 7.424, 0.922], [9.101, 9.485, 3.332], [6.221, 10.002, 4.873], [9.207, 1.647, 10.908], [2.022, 9.886, 3.737], [0.97, 1.614, 8.295], [0.533, 3.497, 5.678], [3.358, 4.069, 6.992], [6.294, 5.19, 7.704], [9.459, 5.814, 2.324], [9.204, 7.455, 7.798], [3.755, 3.789, 10.38], [3.525, 9.517, 0.416], [4.079, 7.425, 5.917], [6.236, 8.661, 8.809], [0.722, 4.55, 9.932], [0.564, 6.955, 4.585], [6.186, 6.581, 0.228], [1.643, 1.469, 0.929], [6.87, 3.644, 1.58], [8.97, 10.754, 8.475], [2.095, 4.473, 2.343], [8.259, 4.319, 4.877]], "O": [[10.467, 5.787, 0.426], [1.904, 8.15, 10.199], [7.233, 0.708, 5.837], [2.708, 7.682, 7.526], [7.95, 1.703, 8.598], [2.262, 5.263, 0.344], [4.733, 0.125, 1.122], [7.342, 1.824, 0.794], [10.674, 2.026, 1.382], [1.903, 2.739, 9.87], [3.719, 5.299, 3.368], [1.569, 5.3, 5.995], [0.797, 6.218, 2.663], [5.483, 6.661, 9.069], [10.775, 5.962, 8.598], [8.919, 7.895, 1.969], [10.632, 9.044, 0.358], [8.433, 10.492, 10.679], [0.765, 3.399, 3.585], [4.771, 5.473, 6.149], [0.051, 7.57, 6.502], [10.608, 3.209, 7.608], [10.583, 0.708, 9.619], [9.715, 3.577, 10.088], [4.432, 0.882, 7.291], [4.25, 2.989, 5.379], [5.411, 4.591, 0.337], [7.841, 9.198, 7.782], [9.603, 2.741, 5.071], [2.432, 8.682, 2.045], [1.987, 10.763, 10.795], [5.436, 7.864, 4.245], [8.767, 3.734, 2.77], [6.755, 8.645, 0.072], [4.512, 0.256, 4.403], [7.602, 6.509, 6.629], [6.664, 5.406, 4.101], [10.096, 0.362, 6.684], [5.652, 3.022, 3.128], [1.616, 10.528, 8.217], [2.069, 2.324, 6.588], [3.19, 2.85, 1.385], [0.096, 9.109, 4.265], [2.55, 5.223, 8.621], [2.599, 7.824, 4.524], [5.183, 9.02, 6.731], [7.913, 4.786, 8.912], [4.345, 7.413, 0.774], [8.518, 7.236, 9.822], [7.818, 5.459, 0.926], [9.627, 0.628, 3.675], [9.501, 5.986, 4.419], [4.923, 3.554, 8.391], [7.989, 8.7, 4.944], [7.406, 3.583, 6.66], [10.421, 9.134, 8.479], [2.312, 10.525, 5.732], [4.354, 9.237, 9.433], [7.16, 10.289, 2.944], [2.271, 0.781, 2.851]]}}, "structure_relaxed_by_dft": {"cubic_cell_side_angstrom": 10.927, "positions_angstrom": {"Ga": [[7.171, 7.084, 4.876], [8.959, 0.986, 5.375], [8.786, 8.607, 0.184], [3.481, 1.198, 5.688], [8.939, 5.449, 10.286], [0.686, 9.768, 9.825], [1.251, 6.425, 7.498], [5.023, 4.364, 4.311], [10.122, 2.399, 3.099], [8.86, 3.337, 8.268]], "In": [[3.892, 7.298, 2.833], [3.416, 6.966, 9.542], [6.732, 10.696, 0.995], [3.503, 9.938, 7.669], [0.461, 9.657, 6.533], [6.199, 1.922, 7.309], [4.301, 1.464, 2.688], [0.889, 7.44, 0.933], [9.108, 9.481, 3.321], [6.218, 9.984, 4.869], [9.183, 1.651, 10.883], [2.033, 9.88, 3.733], [0.968, 1.607, 8.28], [0.528, 3.51, 5.671], [3.352, 4.049, 6.986], [6.276, 5.184, 7.696], [9.457, 5.799, 2.32], [9.189, 7.441, 7.791], [3.768, 3.747, 10.378], [3.54, 9.504, 0.421], [4.09, 7.421, 5.919], [6.228, 8.648, 8.815], [0.722, 4.538, 9.9], [0.573, 6.948, 4.58], [6.178, 6.57, 0.232], [1.634, 1.458, 0.915], [6.867, 3.641, 1.579], [8.953, 10.738, 8.465], [2.099, 4.47, 2.315], [8.243, 4.312, 4.873]], "O": [[10.475, 5.785, 0.425], [1.882, 8.136, 10.182], [7.213, 0.707, 5.844], [2.719, 7.682, 7.535], [7.94, 1.705, 8.599], [2.294, 5.256, 0.305], [4.726, 0.136, 1.126], [7.309, 1.827, 0.767], [10.656, 2.018, 1.372], [1.905, 2.724, 9.857], [3.715, 5.29, 3.347], [1.568, 5.309, 5.962], [0.812, 6.21, 2.661], [5.465, 6.649, 9.064], [10.74, 5.957, 8.577], [8.919, 7.877, 1.975], [10.621, 9.067, 0.385], [8.413, 10.479, 10.649], [0.777, 3.4, 3.577], [4.757, 5.457, 6.14], [0.053, 7.569, 6.492], [10.607, 3.226, 7.608], [10.576, 0.709, 9.616], [9.703, 3.58, 10.087], [4.419, 0.879, 7.3], [4.251, 2.971, 5.372], [5.411, 4.58, 0.336], [7.821, 9.182, 7.77], [9.589, 2.741, 5.077], [2.431, 8.68, 2.039], [2.013, 10.751, 10.772], [5.451, 7.862, 4.23], [8.76, 3.728, 2.767], [6.725, 8.635, 0.097], [4.508, 0.238, 4.386], [7.591, 6.495, 6.621], [6.658, 5.402, 4.078], [10.096, 0.372, 6.687], [5.656, 3.013, 3.126], [1.607, 10.512, 8.204], [2.056, 2.323, 6.573], [3.188, 2.843, 1.382], [0.11, 9.097, 4.251], [2.518, 5.212, 8.583], [2.608, 7.819, 4.526], [5.184, 9.019, 6.729], [7.892, 4.795, 8.904], [4.327, 7.384, 0.773], [8.498, 7.24, 9.819], [7.812, 5.46, 0.936], [9.63, 0.625, 3.674], [9.473, 5.992, 4.42], [4.911, 3.542, 8.396], [8.008, 8.71, 4.947], [7.385, 3.572, 6.653], [10.394, 9.117, 8.478], [2.31, 10.517, 5.727], [4.357, 9.239, 9.437], [7.168, 10.292, 2.943], [2.26, 0.785, 2.843]]}}, "run_times": ["melt and quench on the learned potential PET-MAD-S 1.6 (with VASP's single points, to correct its pressure), 6 runs (100 atoms): 2,698 to 5,841 s each on 16 vCPUs (AMD EPYC).", "r²SCAN+rVV10 relaxation in VASP, 6 runs (100 atoms): 3,044 to 6,999 s each on 16 vCPUs (AMD EPYC, Intel Xeon).", "r²SCAN response to a field in VASP, 4 runs (100 atoms): 2,718 to 3,197 s each on 16 vCPUs (AMD EPYC).", "r²SCAN+rVV10 force constants in VASP, 4 runs (100 atoms): 1,390 to 2,499 s each on 16 vCPUs (AMD EPYC, Intel Xeon).", "r²SCAN+rVV10 elastic constants in VASP, 6 runs (100 atoms): 2,294 to 4,001 s each on 16 vCPUs (AMD EPYC, Intel Xeon).", "HSE06 levels in VASP, 4 runs (100 atoms): 218 to 407 s each on 16 vCPUs (AMD EPYC, Intel Xeon).", "r²SCAN optical spectrum in VASP, 4 runs (100 atoms): 1,193 to 2,145 s each on 16 vCPUs (AMD EPYC, Intel Xeon)."]}